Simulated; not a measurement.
{"formula": "Sc2ZrSe4", "space_group": "C2/m", "property": "optical response and colour of a metal", "method": {"name": "r²SCAN", "program": "dft", "known_error": "In our tests on 21 metals, its reflectance near 633 nm missed the measured one by 4 percentage points in the median, but by 19 to 28 in copper, TiN and AuAl₂, and in an earlier test by 38 in VN."}, "notes": ["The spectrum is that of independent particles, without local fields or spin–orbit coupling. The free electrons' damping isn't calculated, but taken as 0.1 eV. The transitions between bands are smeared by 0.1 eV, and their lifetimes, which would smooth peaks and dips, are left out.", "A reflectance is a flat surface's at normal incidence, and the colour is that of its mirror reflection in daylight. They and ε are means over polarisations. The film is free-standing and has that mean ε, and the sunlight is AM1.5G. The sphere is far smaller than the wavelength, and a value for a range is a mean over photon energy. The dip is the lowest clear local minimum from 390 to 750 nm, and its place is only rough."], "caution": "Some of these results are doubtful; see the notes after them.", "values": {"unscreened_plasma_energy_of_free_electrons_eV": null, "polarisation_of_plasmon_and_onset": "none, as they are those of the mean ε", "lowest_plasmon_eV": null, "interband_onset_eV": null, "reflectance_percent": {"450 nm": 28, "550 nm": 20, "633 nm": 23, "650 nm": 25}, "permittivity_at_633_nm": {"ε1": 2.8, "ε2": 4.3}, "dip_in_reflectance": {"wavelength_nm": 580, "reflectance_percent": 19}, "interband_ε2": {"0.5 eV": 16, "0.75 eV": 23, "1 eV": 18, "1.25 eV": 14, "1.5 eV": 8.1, "2 eV": 3.9, "3 eV": 6.0, "5 eV": 7.2}, "colour_CIELAB": {"L*": 53, "a*": 3, "b*": -11, "C*": 11}, "sunlight_absorbed_by_an_opaque_piece_percent": 65, "daylight_through_a_10_nm_film_percent": 68, "width_of_hyperbolic_range_eV": 0.0, "absorption_of_a_small_sphere_in_water_um2_per_um3": {"400 to 700 nm": 11, "700 to 1350 nm": 9.3}, "mean_interband_ε2_from_800_to_2500_nm": 17}, "structure": {"cell": {"a": 14.167, "b": 3.863, "c": 6.786, "beta": 118.3}, "sites": [["Sc", "4i", 0.254, 0, 0.2364], ["Zr", "2a", 0, 0, 0], ["Se", "4i", 0.122, 0, 0.7913], ["Se", "4i", 0.371, 0, 0.7061]], "relaxed_in": "r²SCAN", "starting_structure": "a calculated one from the Alexandria database"}, "ground_state": {"method": "r²SCAN", "program": "dft", "energy_above_hull_meV_per_atom": 60, "magnetic_order": "none"}, "notes_on_the_results": {"notes": ["In this method it is a semimetal, whose few free carriers depend on how the Fermi level is smeared. Their plasma energy comes out about 1.1 eV (1.3 at 44° from a, 1.1 along b and 1.1 at 16° from c), which is too rough to count as a value, and the plasmon gets none either.", "Up to 8 eV, the mean ε₂ of the transitions between bands has local peaks of 24 at 0.7 eV and 8.3 at 5.4 eV. It is already over 1 at 0.3 eV, the lowest energy that is looked at, so no onset is given.", "At 633 nm, by axis, ε is 0.24 + 5.3i nearly perpendicular to the bc plane, 2.2 + 3.0i along b and 5.9 + 4.7i at 7° from c. Depending on the polarisation, the reflectance runs from 16 to 29%, a contrast of 13 points.", "Between 0.5 and 5 eV, a small sphere of it in water absorbs with its most prominent peak at 1.84 eV, where its cross-section for each volume is 18 μm² per μm³ and ε is 0.55 + 6.2i for the polarisation that absorbs most. By 5 eV that cross-section has risen further, to 36. The sphere's plasmon needs ε₁ near −3.5 and a small ε₂.", "From 5.95 eV to 7.36 eV, ε₁ is negative for one polarisation and positive for another, and that is the widest of several such stretches. But to count as hyperbolic it has to be larger in size than ε₂ in both, and no such range is 0.05 eV wide. Within that stretch it comes nearest at 6.32 eV, where ε is −1.7 + 6.0i at 17° from a and 2.0 + 7.2i at 11° from c."]}, "run_times": {"this_property": ["r²SCAN single point with independent-particle optics (7 atoms, 384 k-points, 112 bands, k·p interpolation between the k-points): 87 s on 4 vCPUs (AMD EPYC)."]}}